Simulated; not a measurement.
{"formula": "EuNi2As2", "space_group": "I4/mmm", "property": "magnetic ordering temperature, exchange couplings and magnons", "method": {"name": "r²SCAN+U (U = 5.4 eV on Eu) linear response, with a classical Monte Carlo", "program": "The DFT code and UppASD 6.0.2"}, "notes": ["These values belong to the calculated collinear order, which may well not be the real one, and another order would have others.", "The spins are turned slightly, with all the electrons free to relax, and the energy is mapped on E = −Σ J e·e over pairs of unit vectors, so a positive J favours parallel spins.", "The model leaves out anisotropy, which can hold a collinear order against a small gain.", "The Curie–Weiss temperature is much rougher than an ordering temperature, and can have the wrong sign where couplings compete.", "A coupling's neighbours are the number of such pairs that an atom of its first site has, on average.", "The remaining notes are on the crystal's structure and ground state.", "r²SCAN puts Eu's filled 4f levels too high, which narrows the gap of a compound of divalent Eu or closes it, and its volume can be 5% too small.", "r²SCAN can choose the wrong magnetic order in a metal."], "caution": "Some of these results are doubtful; see the notes after them.", "structure": {"cell": {"a": 4.08, "c": 10.107}, "sites": [["Eu", "2a", 0, 0, 0], ["Ni", "4d", 0, 0.5, 0.25], ["As", "4e", 0, 0, 0.3651]], "relaxed_in": "r²SCAN", "starting_structure": "a calculated one from the Materials Project"}, "values": {"neel_temperature_K": null, "mean_field_temperature_K": null, "curie_weiss_temperature_K": -20, "model_keeps_the_order": false, "magnon_bandwidth_meV": null, "mean_spins_with_what_they_induce_μB": {"Eu": 7.03}, "chief_couplings": [{"pair": "Eu–Eu", "distance_Å": 4.08, "neighbours": 4, "spins": "parallel", "J_meV": -0.01}, {"pair": "Eu–Eu", "distance_Å": 5.77, "neighbours": 4, "spins": "parallel", "J_meV": 0.26}, {"pair": "Eu–Eu", "distance_Å": 5.82, "neighbours": 8, "spins": "opposed", "J_meV": -0.21}, {"pair": "Eu–Eu", "distance_Å": 8.16, "neighbours": 4, "spins": "parallel", "J_meV": -0.12}, {"pair": "Eu–Eu", "distance_Å": 8.19, "neighbours": 16, "spins": "opposed", "J_meV": -0.14}, {"pair": "Eu–Eu", "distance_Å": 10.9, "neighbours": 8, "spins": "parallel", "J_meV": -0.05}]}, "measured": ["The measured magnetic order of its Eu atoms is antiferromagnetic, helical, k = (0, 0, 0.92), at 2 K, by neutron diffraction, on a single crystal (Jin et al., arXiv:1811.07343, 2018).", "The measured Néel temperature of its Eu atoms is 15 K, by neutron diffraction, on a single crystal (Jin et al., arXiv:1811.07343, 2018).", "The measured Weiss temperature is −17.7 K, in the basal plane, from the magnetic susceptibility, on a single crystal (Jin et al., arXiv:1811.07343, 2018).", "A real order can be non-collinear, or repeat over a longer distance than any of the few arrangements that are calculated.", "A measured Weiss temperature is the intercept of a fit, and depends on the range that is fitted and on the crystal field as well as on the exchange.", "Measured: Curie-Weiss temperature -12 K."], "ground_state": {"method": "r²SCAN", "program": "dft", "energy_above_hull_meV_per_atom": 0, "magnetic_order": "antiferromagnetic"}, "notes_on_the_results": {"notes": ["Europium's couplings are weak, so they can be sensitive to the PAW data, to the U, and to the orbitals on which that acts, which here are orthogonalised pseudo-atomic ones.", "In this calculation it is a metal.", "All of one atom's couplings add up to: Eu +3.13 meV. In such a sum each counts as positive where it favours this order. The model fades them out between 12 and 24 Å, and each sum is of the faded ones, though the chief couplings are given whole. Couplings that aren't listed change these sums markedly. In the model, parallel spins lie 4.2 meV per spin above this order, with the structure held.", "Cooled in UppASD, the model ends in a spiral or canted state, 0.05 meV per spin below this order. That gain is 3.1% of the cooled state's energy. In that state the Eu–Eu pairs at 5.82 Å that are opposed in this order have a mean cosine of −0.81, and the Eu–Eu pairs at 8.19 Å that are opposed in this order have a mean cosine of −0.81.", "In a classical Monte Carlo (UppASD) the cooled state orders at 9.9 K, against 12 K in mean field. Since that state isn't the collinear order that was calculated, neither of its temperatures is given as a value. Couplings from small turns may not hold so far from the calculated order, so they suggest only that turning some spins would lower it.", "The response is on a k-mesh of 576 points, with a smearing of 0.1 eV.", "A metal's distant couplings converge slowly. In our test on 142 metals of up to 16 atoms, by the force theorem, a k-mesh 1.5 times as fine, with the couplings faded out by 36 Å, changed the mean-field temperature by a median 1%. It changed those stiffnesses and magnon speeds that we would give as values by a median 3%, and one in ten by over 14%, and it reversed the order's stability against small turns in 9 of the metals."]}, "run_times": {"this_property": ["r²SCAN+U single point (10 atoms, 100 k-points, spin-polarised, light settings): 15 s on 4 vCPUs (AMD EPYC).", "r²SCAN+U single point with exchange couplings (10 atoms, 576 k-points, spin-polarised): 8.2 min on 16 vCPUs (Intel Xeon).", "UppASD, classical Heisenberg Monte Carlo temperature scan with the model's ground state (2 spins and 720 couplings per cell, supercells of some thousands of spins): 10 min on 2 vCPUs (AMD EPYC).", "Together these used 2.6 vCPU-hours."]}}